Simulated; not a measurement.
{"formula": "ZrTi3Sb4", "space_group": "R3", "property": "surface energy and work function", "of": {"face": "(0 1 -1 2)", "terminations": ["half a plane of Sb, with Sb at 0.55 Å and TiSb at 1.27 Å beneath it as cut", "half a plane of Sb, with TiSb at 0.66 Å beneath it as cut"]}, "method": {"name": "r²SCAN on a slab", "program": "dft", "known_error": "In our r²SCAN tests, work functions were 0.2 eV too low on average and up to 0.7 (37 faces of 16 crystals), and five elements' mean surface energies within 21% of measurement; compounds' are untested."}, "notes": ["The surface stress is rough: in our test on one face of a metal, it went from 0.8 to 1.9 N/m with the mesh and the thickness.", "The cut leaves half of one plane on each side, and a face that ends in a whole plane can have very different values.", "The cut breaks 18.9 Ti–Sb (2.81 to 3.05 Å), 5.9 Zr–Sb (2.89 to 3.04 Å), 4.7 Ti–Ti (3.37 Å) and 4.7 Zr–Ti (3.35 to 3.36 Å) bonds per nm², for the two new faces together.", "The slab's two sides differ, so its energy and stress are their means, and any pair of numbers is in the order of the terminations.", "The slab is bare and stoichiometric. A learned potential (PET-OMat) chose its cut and starting positions, from which r²SCAN relaxed it, with its middle held. A reconstruction may have been missed, and no other thickness was tried.", "The values leave out spin–orbit coupling."], "caution": "Some of these results are doubtful; see the notes after them.", "structure": {"cell": {"a": 7.731, "c": 9.506}, "sites": [["Zr", "3a", 0, 0, 0], ["Ti", "9b", 0.0214, 0.7604, 0.4774], ["Sb", "3a", 0, 0, 0.6955], ["Sb", "9b", 0.1041, 0.3978, 0.9127]], "relaxed_in": "r²SCAN", "starting_structure": "a calculated one from the Open Quantum Materials Database", "slab": {"atoms": 48, "thickness_A": 11.6, "surface_cell": {"a": 7.73, "b": 10.95, "gamma": 90.0}}}, "values": {"mean_surface_energy_J_per_m2": 1.1, "work_function_eV": [4.54, 4.29], "mean_tensile_surface_stress_averaged_over_directions_N_per_m": 2.2, "outer_atoms_move_out_from_slab_middle_A": [{"Sb": -0.2}, {"Sb": 0.01}]}, "ground_state": {"method": "r²SCAN", "program": "dft", "energy_above_hull_meV_per_atom": 50, "magnetic_order": "none"}, "notes_on_the_results": {"notes": ["Relaxing moves Sb atoms by up to 1.1 Å, so the values are of a face that has rearranged, and may no longer end as it was cut.", "Another cut of this face gives 1.05 J/m², as the mean of its two sides."]}, "run_times": {"this_property": ["The learned potential PET-OMat, first guess at the structure, which DFT may not use (8 atoms): 10 s on 4 vCPUs (AMD EPYC).", "The learned potential PET-OMat, screening and relaxations of candidate slabs, 3 runs (at most 112 atoms): from 47 s (1 face) to 2.6 min (12 faces) on 16 vCPUs, summing to 4.7 min.", "r²SCAN relaxation in a fixed cell, 5 runs (cell with vacuum): from 43 s (24 atoms, 49 k-points, 6 steps) to 3.1 min (24 atoms, 35 k-points, 11 steps) on 16 vCPUs, summing to 11 min.", "r²SCAN single point, 10 runs: from 26 s (8 atoms, 1,200 k-points) to 3.5 min (48 atoms, 40 k-points, cell with vacuum) on 16 vCPUs, summing to 17 min.", "Together these used 8.8 vCPU-hours.", "These runs were for 5 cuts of its faces together."]}}